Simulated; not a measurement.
{"series": "on hydroxylated monoclinic ZrO₂(-111), with 4.5 bridging OH per nm²: first a precursor of Hf binds at O–H and loses NMe₂ as HNMe₂; and in this step H₂O replaces the grafted group's NMe₂ with OH, releasing HNMe₂", "what_changes": "the rest of the precursor", "about": "These values are gathered from the members' own records, and the series may have further members that aren't given here. A pair of members is compared in the methods that have both. The methods disagree on it if two put it in opposite orders, each by more than any stated margin, and it's otherwise too close to tell if one is within that margin. Signs are counted likewise. A percentage is null where the mean size is within the margin. Agreement between methods doesn't show that they're right.", "quantities": [{"quantity": "the barrier from the lowest earlier minimum on the surface to the saddle, in eV", "methods_and_checks": ["Plane-wave PAW DFT on slabs in the DFT code, with no zero-point terms. A learned potential proposed the structures, r²SCAN+rVV10 converged them, and any other method is a single point on those. This sort of step missed our check against measurements. Against 4 measured apparent activation energies, of silanes with silica's OH and of water with Al–CH₃, with zero-point terms added, r²SCAN+rVV10 was off by 0.27 eV on average (31% of their mean size), and too low in 2. On the same structures the error was 0.26 eV (30%) in HSE06-D3(BJ), 0.28 eV (33%) in rev-vdW-DF2, 0.48 eV (56%) in RPBE. Of 5 differences over 0.3 eV between those cases, r²SCAN+rVV10 had the right sign in 3, and was off by 0.45 eV (55%) on average. One reference was measured in supercritical CO₂, and one is our slope through two measured rates. No barrier of a metal precursor, or on a nitride, was checked. As a rough test of energies, one molecule's ligand exchanges in r²SCAN+rVV10 released this share of a whole cycle's measured heat, which includes the film's condensation: 72% for Al₂O₃. RPBE has no dispersion term, so can put a state that dispersion binds, as it does a large adsorbed molecule, far too high. The methods' agreement is therefore also counted without it."], "members": [{"member": "Hf(NMe₂)₄", "note": "Its own record lists a doubt. It counts from the gas bound at another site.", "r²SCAN+rVV10": 1.29, "HSE06-D3(BJ)": 1.33, "rev-vdW-DF2": 1.23, "RPBE": 1.14, "ωB97M-V": 1.39}, {"member": "HfCp(NMe₂)₃", "note": "Its own record lists a doubt. It counts from the gas bound at another site. Its largest rise ends at a product far above its lowest.", "r²SCAN+rVV10": 0.81, "HSE06-D3(BJ)": 0.97, "rev-vdW-DF2": 0.8, "RPBE": 1.07, "ωB97M-V": 0.82}], "agreement": {"margin": 0.03, "all methods but RPBE": {"on_each_member's_sign": {"agree": 2, "disagree": 0}, "on_each_pair's_order": {"agree": 1, "disagree": 0}}, "all methods": {"on_each_member's_sign": {"agree": 2, "disagree": 0}, "on_each_pair's_order": {"agree": 1, "disagree": 0}}, "HSE06-D3(BJ) against r²SCAN+rVV10": {"on_each_member's_sign": {"agree": 2, "disagree": 0}, "on_each_pair's_order": {"agree": 1, "disagree": 0}, "mean_difference": 0.1, "mean_absolute_difference_as_percent_of_the_mean_size": 9.5, "mean_absolute_difference_in_changes_between_members_as_percent_of_their_mean_size": 25.0}, "rev-vdW-DF2 against r²SCAN+rVV10": {"on_each_member's_sign": {"agree": 2, "disagree": 0}, "on_each_pair's_order": {"agree": 1, "disagree": 0}, "mean_difference": -0.035, "mean_absolute_difference_as_percent_of_the_mean_size": 3.3, "mean_absolute_difference_in_changes_between_members_as_percent_of_their_mean_size": 10.4}, "ωB97M-V against r²SCAN+rVV10": {"on_each_member's_sign": {"agree": 2, "disagree": 0}, "on_each_pair's_order": {"agree": 1, "disagree": 0}, "mean_difference": 0.055, "mean_absolute_difference_as_percent_of_the_mean_size": 5.2, "mean_absolute_difference_in_changes_between_members_as_percent_of_their_mean_size": 18.7}, "RPBE against r²SCAN+rVV10": {"on_each_member's_sign": {"agree": 2, "disagree": 0}, "on_each_pair's_order": {"agree": 1, "disagree": 0}, "mean_difference": 0.055, "mean_absolute_difference_as_percent_of_the_mean_size": 19.5, "mean_absolute_difference_in_changes_between_members_as_percent_of_their_mean_size": 85.4}}}, {"quantity": "the largest rise on the whole way from the reactants to the products, any desorption included, in eV", "methods_and_checks": ["Plane-wave PAW DFT on slabs in the DFT code, with no zero-point terms. A learned potential proposed the structures, r²SCAN+rVV10 converged them, and any other method is a single point on those. This sort of step missed our check against measurements. Against 4 measured apparent activation energies, of silanes with silica's OH and of water with Al–CH₃, with zero-point terms added, r²SCAN+rVV10 was off by 0.27 eV on average (31% of their mean size), and too low in 2. On the same structures the error was 0.26 eV (30%) in HSE06-D3(BJ), 0.28 eV (33%) in rev-vdW-DF2, 0.48 eV (56%) in RPBE. Of 5 differences over 0.3 eV between those cases, r²SCAN+rVV10 had the right sign in 3, and was off by 0.45 eV (55%) on average. One reference was measured in supercritical CO₂, and one is our slope through two measured rates. No barrier of a metal precursor, or on a nitride, was checked. As a rough test of energies, one molecule's ligand exchanges in r²SCAN+rVV10 released this share of a whole cycle's measured heat, which includes the film's condensation: 72% for Al₂O₃. RPBE has no dispersion term, so can put a state that dispersion binds, as it does a large adsorbed molecule, far too high. The methods' agreement is therefore also counted without it."], "members": [{"member": "Hf(NMe₂)₄", "note": "Its own record lists a doubt. It counts from the gas bound at another site.", "r²SCAN+rVV10": 1.29, "HSE06-D3(BJ)": 1.33, "rev-vdW-DF2": 1.23, "RPBE": 1.14, "ωB97M-V": 1.39}, {"member": "HfCp(NMe₂)₃", "note": "Its own record lists a doubt. Its largest rise ends at a product far above its lowest.", "r²SCAN+rVV10": 1.01, "HSE06-D3(BJ)": 0.97, "rev-vdW-DF2": 0.86, "RPBE": 1.07, "ωB97M-V": 1.08}], "agreement": {"margin": 0.03, "all methods but RPBE": {"on_each_member's_sign": {"agree": 2, "disagree": 0}, "on_each_pair's_order": {"agree": 1, "disagree": 0}}, "all methods": {"on_each_member's_sign": {"agree": 2, "disagree": 0}, "on_each_pair's_order": {"agree": 1, "disagree": 0}}, "HSE06-D3(BJ) against r²SCAN+rVV10": {"on_each_member's_sign": {"agree": 2, "disagree": 0}, "on_each_pair's_order": {"agree": 1, "disagree": 0}, "mean_difference": 0.0, "mean_absolute_difference_as_percent_of_the_mean_size": 3.5, "mean_absolute_difference_in_changes_between_members_as_percent_of_their_mean_size": 28.6}, "rev-vdW-DF2 against r²SCAN+rVV10": {"on_each_member's_sign": {"agree": 2, "disagree": 0}, "on_each_pair's_order": {"agree": 1, "disagree": 0}, "mean_difference": -0.105, "mean_absolute_difference_as_percent_of_the_mean_size": 9.1, "mean_absolute_difference_in_changes_between_members_as_percent_of_their_mean_size": 32.1}, "ωB97M-V against r²SCAN+rVV10": {"on_each_member's_sign": {"agree": 2, "disagree": 0}, "on_each_pair's_order": {"agree": 1, "disagree": 0}, "mean_difference": 0.085, "mean_absolute_difference_as_percent_of_the_mean_size": 7.4, "mean_absolute_difference_in_changes_between_members_as_percent_of_their_mean_size": 10.7}, "RPBE against r²SCAN+rVV10": {"on_each_member's_sign": {"agree": 2, "disagree": 0}, "on_each_pair's_order": {"agree": 1, "disagree": 0}, "mean_difference": -0.045, "mean_absolute_difference_as_percent_of_the_mean_size": 9.1, "mean_absolute_difference_in_changes_between_members_as_percent_of_their_mean_size": 75.0}}}, {"quantity": "the saddle's energy from the gas, in eV", "methods_and_checks": ["Plane-wave PAW DFT on slabs in the DFT code, with no zero-point terms. A learned potential proposed the structures, r²SCAN+rVV10 converged them, and any other method is a single point on those. This sort of step missed our check against measurements. Against 4 measured apparent activation energies, of silanes with silica's OH and of water with Al–CH₃, with zero-point terms added, r²SCAN+rVV10 was off by 0.27 eV on average (31% of their mean size), and too low in 2. On the same structures the error was 0.26 eV (30%) in HSE06-D3(BJ), 0.28 eV (33%) in rev-vdW-DF2, 0.48 eV (56%) in RPBE. Of 5 differences over 0.3 eV between those cases, r²SCAN+rVV10 had the right sign in 3, and was off by 0.45 eV (55%) on average. One reference was measured in supercritical CO₂, and one is our slope through two measured rates. No barrier of a metal precursor, or on a nitride, was checked. As a rough test of energies, one molecule's ligand exchanges in r²SCAN+rVV10 released this share of a whole cycle's measured heat, which includes the film's condensation: 72% for Al₂O₃. RPBE has no dispersion term, so can put a state that dispersion binds, as it does a large adsorbed molecule, far too high. The methods' agreement is therefore also counted without it."], "members": [{"member": "Hf(NMe₂)₄", "note": "Its own record lists a doubt.", "r²SCAN+rVV10": 0.03, "HSE06-D3(BJ)": 0.15, "rev-vdW-DF2": 0.12, "RPBE": 0.59, "ωB97M-V": 0.13}, {"member": "HfCp(NMe₂)₃", "note": "Its own record lists a doubt. Its largest rise ends at a product far above its lowest.", "r²SCAN+rVV10": -0.43, "HSE06-D3(BJ)": -0.26, "rev-vdW-DF2": -0.3, "RPBE": 0.47, "ωB97M-V": -0.35}], "agreement": {"margin": 0.03, "all methods but RPBE": {"on_each_member's_sign": {"agree": 1, "disagree": 0, "too_close_to_tell": 1}, "on_each_pair's_order": {"agree": 1, "disagree": 0}}, "all methods": {"on_each_member's_sign": {"agree": 0, "disagree": 1, "too_close_to_tell": 1}, "on_each_pair's_order": {"agree": 1, "disagree": 0}}, "HSE06-D3(BJ) against r²SCAN+rVV10": {"on_each_member's_sign": {"agree": 1, "disagree": 0, "too_close_to_tell": 1}, "on_each_pair's_order": {"agree": 1, "disagree": 0}, "mean_difference": 0.145, "mean_absolute_difference_as_percent_of_the_mean_size": 63.0, "mean_absolute_difference_in_changes_between_members_as_percent_of_their_mean_size": 10.9}, "rev-vdW-DF2 against r²SCAN+rVV10": {"on_each_member's_sign": {"agree": 1, "disagree": 0, "too_close_to_tell": 1}, "on_each_pair's_order": {"agree": 1, "disagree": 0}, "mean_difference": 0.11, "mean_absolute_difference_as_percent_of_the_mean_size": 47.8, "mean_absolute_difference_in_changes_between_members_as_percent_of_their_mean_size": 8.7}, "ωB97M-V against r²SCAN+rVV10": {"on_each_member's_sign": {"agree": 1, "disagree": 0, "too_close_to_tell": 1}, "on_each_pair's_order": {"agree": 1, "disagree": 0}, "mean_difference": 0.09, "mean_absolute_difference_as_percent_of_the_mean_size": 39.1, "mean_absolute_difference_in_changes_between_members_as_percent_of_their_mean_size": 4.3}, "RPBE against r²SCAN+rVV10": {"on_each_member's_sign": {"agree": 0, "disagree": 1, "too_close_to_tell": 1}, "on_each_pair's_order": {"agree": 1, "disagree": 0}, "mean_difference": 0.73, "mean_absolute_difference_as_percent_of_the_mean_size": 317.4, "mean_absolute_difference_in_changes_between_members_as_percent_of_their_mean_size": 73.9}}}, {"quantity": "the adsorption energy, in eV", "methods_and_checks": ["Plane-wave PAW DFT on slabs in the DFT code, with no zero-point terms. A learned potential proposed the structures, r²SCAN+rVV10 converged them, and any other method is a single point on those. This sort of step missed our check against measurements. Against 4 measured apparent activation energies, of silanes with silica's OH and of water with Al–CH₃, with zero-point terms added, r²SCAN+rVV10 was off by 0.27 eV on average (31% of their mean size), and too low in 2. On the same structures the error was 0.26 eV (30%) in HSE06-D3(BJ), 0.28 eV (33%) in rev-vdW-DF2, 0.48 eV (56%) in RPBE. Of 5 differences over 0.3 eV between those cases, r²SCAN+rVV10 had the right sign in 3, and was off by 0.45 eV (55%) on average. One reference was measured in supercritical CO₂, and one is our slope through two measured rates. No barrier of a metal precursor, or on a nitride, was checked. As a rough test of energies, one molecule's ligand exchanges in r²SCAN+rVV10 released this share of a whole cycle's measured heat, which includes the film's condensation: 72% for Al₂O₃. RPBE has no dispersion term, so can put a state that dispersion binds, as it does a large adsorbed molecule, far too high. The methods' agreement is therefore also counted without it."], "members": [{"member": "Hf(NMe₂)₄", "note": "Its own record lists a doubt.", "r²SCAN+rVV10": -1.25, "HSE06-D3(BJ)": -1.19, "rev-vdW-DF2": -1.11, "RPBE": -0.55, "ωB97M-V": -1.26}, {"member": "HfCp(NMe₂)₃", "note": "Its own record lists a doubt. In its adsorbed state a bond of the surface's own has already changed. Its largest rise ends at a product far above its lowest.", "r²SCAN+rVV10": -1.23, "HSE06-D3(BJ)": -1.23, "rev-vdW-DF2": -1.09, "RPBE": -0.6, "ωB97M-V": -1.16}], "agreement": {"margin": 0.03, "all methods but RPBE": {"on_each_member's_sign": {"agree": 2, "disagree": 0}, "on_each_pair's_order": {"agree": 0, "disagree": 1}}, "all methods": {"on_each_member's_sign": {"agree": 2, "disagree": 0}, "on_each_pair's_order": {"agree": 0, "disagree": 1}}, "HSE06-D3(BJ) against r²SCAN+rVV10": {"on_each_member's_sign": {"agree": 2, "disagree": 0}, "on_each_pair's_order": {"agree": 0, "disagree": 0, "too_close_to_tell": 1}, "mean_difference": 0.03, "mean_absolute_difference_as_percent_of_the_mean_size": 2.4, "mean_absolute_difference_in_changes_between_members_as_percent_of_their_mean_size": null}, "rev-vdW-DF2 against r²SCAN+rVV10": {"on_each_member's_sign": {"agree": 2, "disagree": 0}, "on_each_pair's_order": {"agree": 0, "disagree": 0, "too_close_to_tell": 1}, "mean_difference": 0.14, "mean_absolute_difference_as_percent_of_the_mean_size": 11.3, "mean_absolute_difference_in_changes_between_members_as_percent_of_their_mean_size": null}, "ωB97M-V against r²SCAN+rVV10": {"on_each_member's_sign": {"agree": 2, "disagree": 0}, "on_each_pair's_order": {"agree": 0, "disagree": 0, "too_close_to_tell": 1}, "mean_difference": 0.03, "mean_absolute_difference_as_percent_of_the_mean_size": 3.2, "mean_absolute_difference_in_changes_between_members_as_percent_of_their_mean_size": null}, "RPBE against r²SCAN+rVV10": {"on_each_member's_sign": {"agree": 2, "disagree": 0}, "on_each_pair's_order": {"agree": 0, "disagree": 0, "too_close_to_tell": 1}, "mean_difference": 0.665, "mean_absolute_difference_as_percent_of_the_mean_size": 53.6, "mean_absolute_difference_in_changes_between_members_as_percent_of_their_mean_size": null}}}, {"quantity": "the reaction energy, in eV", "methods_and_checks": ["Plane-wave PAW DFT on slabs in the DFT code, with no zero-point terms. A learned potential proposed the structures, r²SCAN+rVV10 converged them, and any other method is a single point on those. This sort of step missed our check against measurements. Against 4 measured apparent activation energies, of silanes with silica's OH and of water with Al–CH₃, with zero-point terms added, r²SCAN+rVV10 was off by 0.27 eV on average (31% of their mean size), and too low in 2. On the same structures the error was 0.26 eV (30%) in HSE06-D3(BJ), 0.28 eV (33%) in rev-vdW-DF2, 0.48 eV (56%) in RPBE. Of 5 differences over 0.3 eV between those cases, r²SCAN+rVV10 had the right sign in 3, and was off by 0.45 eV (55%) on average. One reference was measured in supercritical CO₂, and one is our slope through two measured rates. No barrier of a metal precursor, or on a nitride, was checked. As a rough test of energies, one molecule's ligand exchanges in r²SCAN+rVV10 released this share of a whole cycle's measured heat, which includes the film's condensation: 72% for Al₂O₃. RPBE has no dispersion term, so can put a state that dispersion binds, as it does a large adsorbed molecule, far too high. The methods' agreement is therefore also counted without it."], "members": [{"member": "Hf(NMe₂)₄", "note": "Its own record lists a doubt.", "r²SCAN+rVV10": -0.84, "HSE06-D3(BJ)": -0.76, "rev-vdW-DF2": -0.81, "RPBE": -1.42, "ωB97M-V": -0.8}, {"member": "HfCp(NMe₂)₃", "note": "Its own record lists a doubt. Its largest rise ends at a product far above its lowest.", "r²SCAN+rVV10": -1.62, "HSE06-D3(BJ)": -1.53, "rev-vdW-DF2": -1.51, "RPBE": -1.91, "ωB97M-V": -1.61}], "agreement": {"margin": 0.03, "all methods but RPBE": {"on_each_member's_sign": {"agree": 2, "disagree": 0}, "on_each_pair's_order": {"agree": 1, "disagree": 0}}, "all methods": {"on_each_member's_sign": {"agree": 2, "disagree": 0}, "on_each_pair's_order": {"agree": 1, "disagree": 0}}, "HSE06-D3(BJ) against r²SCAN+rVV10": {"on_each_member's_sign": {"agree": 2, "disagree": 0}, "on_each_pair's_order": {"agree": 1, "disagree": 0}, "mean_difference": 0.085, "mean_absolute_difference_as_percent_of_the_mean_size": 6.9, "mean_absolute_difference_in_changes_between_members_as_percent_of_their_mean_size": 1.3}, "rev-vdW-DF2 against r²SCAN+rVV10": {"on_each_member's_sign": {"agree": 2, "disagree": 0}, "on_each_pair's_order": {"agree": 1, "disagree": 0}, "mean_difference": 0.07, "mean_absolute_difference_as_percent_of_the_mean_size": 5.7, "mean_absolute_difference_in_changes_between_members_as_percent_of_their_mean_size": 10.3}, "ωB97M-V against r²SCAN+rVV10": {"on_each_member's_sign": {"agree": 2, "disagree": 0}, "on_each_pair's_order": {"agree": 1, "disagree": 0}, "mean_difference": 0.025, "mean_absolute_difference_as_percent_of_the_mean_size": 2.0, "mean_absolute_difference_in_changes_between_members_as_percent_of_their_mean_size": 3.8}, "RPBE against r²SCAN+rVV10": {"on_each_member's_sign": {"agree": 2, "disagree": 0}, "on_each_pair's_order": {"agree": 1, "disagree": 0}, "mean_difference": -0.435, "mean_absolute_difference_as_percent_of_the_mean_size": 35.4, "mean_absolute_difference_in_changes_between_members_as_percent_of_their_mean_size": 37.2}}}]}